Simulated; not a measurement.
{"formula": "Ti2NiC", "space_group": "Cmcm", "property": "electric field gradients and quadrupole couplings", "method": {"name": "r²SCAN", "program": "our DFT code", "known_error": "In our tests on 74 crystals, 83 quadrupole couplings of various elements lay typically 10% from the measured ones, and within 25% four times in five, though small ones can be far off."}, "notes": ["The gradients are for atoms at rest. Vzz is the tensor's principal value of largest size. A coupling is the size of eQVzz/h, for the isotope's tabulated quadrupole moment Q (Stone, IAEA, INDC(NDS)-0833, 2021). A site's number counts its element's sites in the structure's order.", "The gradient at Ni is less sure than the known error says. In our repeats of gradients over 0.3 × 10²¹ V/m² that passed our other checks, our DFT code's and VASP's sizes differed by over a quarter at 17 of 48 sites of Ni and 12 of 44 of Ir, against 4% of all others."], "caution": "Some of these results are doubtful; see the notes after them.", "structure": {"cell": {"a": 3.1, "b": 19.746, "c": 3.164}, "sites": [["Ti", "4c", 0, 0.0905, 0.25], ["Ti", "4c", 0, 0.3012, 0.25], ["Ni", "4c", 0, 0.4557, 0.25], ["C", "4c", 0, 0.1947, 0.25]], "relaxed_in": "r²SCAN", "starting_structure": "a calculated one from the Alexandria database"}, "values": {"sites": {"Ti1": {"Vzz_1e21_V_per_m2": -2.77, "asymmetry": 0.27, "Vzz_axis": "along b (towards a neighbouring C)", "isotope": "49Ti", "quadrupole_coupling_size_MHz": 16.5, "highest_NQR_line_MHz": 3.52}, "Ti2": {"Vzz_1e21_V_per_m2": 0.06, "asymmetry": 0.27, "Vzz_axis": "along a", "isotope": "49Ti", "quadrupole_coupling_size_MHz": 0.355, "highest_NQR_line_MHz": 0.076}, "Ni": {"Vzz_1e21_V_per_m2": -8.73, "asymmetry": 0.8, "isotope": "61Ni", "quadrupole_coupling_size_MHz": 34.2, "highest_NQR_line_MHz": 18.8}, "C": {"Vzz_1e21_V_per_m2": -1.03, "asymmetry": 0.04}}}, "ground_state": {"method": "r²SCAN", "program": "our DFT code", "energy_above_hull_meV_per_atom": 78, "magnetic_order": "none"}, "notes_on_the_results": {"notes": ["At Ti2, a coarser mesh of k-points changes the gradient by 9%.", "At Ni and C, a coarser mesh of k-points may change the gradient by up to a quarter, or by 0.04 × 10²¹ V/m² where it is small.", "Where the asymmetry is near 1, Vzz's sign and axis say little."]}, "run_times": {"this_property": ["Our DFT code, r²SCAN single point with electric field gradients, 2 runs (8 atoms): 8 s (2,340 k-points) and 14 s (4,680 k-points) on 16 vCPUs (AMD EPYC)."]}}